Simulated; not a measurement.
{"formula": "Na2CuAuTe2", "space_group": "P-6m2", "property": "optical response and colour of a metal", "method": {"name": "r²SCAN+rVV10", "program": "dft", "known_error": "In our tests on 21 metals, its reflectance near 633 nm missed the measured one by 4 percentage points in the median, but by 19 to 28 in copper, TiN and AuAl₂, and in an earlier test by 38 in VN."}, "notes": ["The spectrum is that of independent particles, without local fields or spin–orbit coupling. The free electrons' damping isn't calculated, but taken as 0.1 eV. The transitions between bands are smeared by 0.1 eV, and their lifetimes, which would smooth peaks and dips, are left out.", "A reflectance is a flat surface's at normal incidence, and the colour is that of its mirror reflection in daylight. They and ε are means over polarisations. The film is free-standing and has that mean ε, and the sunlight is AM1.5G. The sphere is far smaller than the wavelength, and a value for a range is a mean over photon energy.", "The remaining notes are on the crystal's structure and ground state.", "The ground state's two gaps alone don't show whether spin–orbit coupling has inverted the bands.", "r²SCAN+rVV10 puts Cu's and Ag's filled d levels too high, so such a compound's gap is typically 0.6 to 1.1 eV too narrow, and can close."], "caution": "Some of these results are doubtful; see the notes after them.", "values": {"unscreened_plasma_energy_of_free_electrons_eV": null, "polarisation_of_plasmon_and_onset": "none, as they are those of the mean ε", "lowest_plasmon_eV": null, "interband_onset_eV": null, "reflectance_percent": {"450 nm": 31, "550 nm": 27, "633 nm": 26, "650 nm": 26}, "permittivity_at_633_nm": {"ε1": 8.1, "ε2": 3.3}, "interband_ε2": {"0.5 eV": 7.7, "0.75 eV": 4.6, "1 eV": 3.5, "1.25 eV": 3.7, "1.5 eV": 4.2, "2 eV": 3.3, "3 eV": 6.9, "5 eV": 8.1}, "colour_CIELAB": {"L*": 59, "a*": 2, "b*": -7, "C*": 7}, "sunlight_absorbed_by_an_opaque_piece_percent": 72, "daylight_through_a_10_nm_film_percent": 64, "width_of_hyperbolic_range_eV": 0.0, "absorption_of_a_small_sphere_in_water_um2_per_um3": {"400 to 700 nm": 4.6, "700 to 1350 nm": 2.8}, "mean_interband_ε2_from_800_to_2500_nm": 4.3}, "structure": {"cell": {"a": 4.543, "c": 8.291}, "sites": [["Na", "2g", 0, 0, 0.2481], ["Cu", "1c", "1/3", "2/3", 0], ["Au", "1f", "2/3", "1/3", 0.5], ["Te", "1d", "1/3", "2/3", 0.5], ["Te", "1e", "2/3", "1/3", 0]], "relaxed_in": "r²SCAN+rVV10", "starting_structure": "a calculated one from the Open Quantum Materials Database"}, "ground_state": {"method": "r²SCAN+rVV10", "program": "dft", "energy_above_hull_meV_per_atom": 51, "magnetic_order": "none"}, "notes_on_the_results": {"notes": ["In this method it is a semimetal, whose few free carriers depend on how the Fermi level is smeared. Their plasma energy comes out about 0.4 eV (0.5 across c and 0.0 along c), which is too rough to count as a value, and the plasmon gets none either.", "Up to 8 eV, the mean ε₂ of the transitions between bands has local peaks of 4.3 at 1.5 eV and 13 at 3.5 eV. It is already over 1 at 0.3 eV, the lowest energy that is looked at, so no onset is given.", "At 633 nm, depending on the polarisation, it reflects 28% across c and 21% along c, a contrast of 7 points.", "The absorption of a small sphere of it in water has no strong, clear peak between 0.5 and 5 eV, but rises to 51 μm² per μm³ by 5 eV. The sphere's plasmon needs ε₁ near −3.5 and a small ε₂.", "From 4.46 eV to 7.46 eV, ε₁ is negative for one polarisation and positive for another. But to count as hyperbolic it has to be larger in size than ε₂ in both, and no such range is 0.05 eV wide. Within that stretch it comes nearest at 6.42 eV, where ε is −2.9 + 4.1i across c and 3.1 + 4.3i along c."]}, "run_times": {"this_property": ["r²SCAN+rVV10 single point with independent-particle optics (6 atoms, 600 k-points, 87 bands, k·p interpolation between the k-points): 68 s on 4 vCPUs (Intel Xeon)."]}}